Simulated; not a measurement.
{"film": "amorphous Si₂N₂O", "guest": "Pd", "method": "Plane-wave PAW DFT in our DFT code, at Γ, in fixed periodic cells with one added atom of the guest. Many starts were proposed by a learned potential, and r²SCAN found every structure here, with a cutoff of 330 eV, coarse grids and a held total spin. Energies are single points at those structures, with a free spin and the program's search for lower electronic states, in r²SCAN, r²SCAN+rVV10 and PBEsol at 570 eV, and in HSE06 and DD-PBE0 at 510 eV. (The cutoffs are smooth, and the program's warnings quote their upper ends, 10% higher.) Another method may prefer another site, spin or path than r²SCAN's. DD-PBE0 is PBE0 with 1/ε∞ of exact exchange, here 0.3. A full shell with a wide gap was tested for a magnetic state only in r²SCAN. There is no spin–orbit coupling, and no thermal or zero-point term. A cell's highest filled and lowest empty Kohn–Sham levels are given where they lie at the guest, shifted for its images, which can put them outside the gap.", "cells": "The film is modelled by 6 periodic cells, with no surface, which were chosen from 32 for a low energy, a wide gap and few dangling bonds. First the learned potential PET-MAD-S 1.6 quenched 1 from the melt at a median rate of about 60 K/ps, with springs to keep hot anions from pairing; learned NEP potentials quenched 5 from the melt at a median rate of about 4 K/ps and a chosen density, with springs against gas molecules, and the learned PET-MAD-S 1.6 annealed those. r²SCAN, in an earlier build of our DFT code, then aged each by keeping whichever of over 100 local disturbances lowered it, and r²SCAN+rVV10 relaxed it to zero stress. This record uses 3 of them.", "check_against_measurements": "We found no measured energy of solution or charge level to check these against. Ten ions' bonds in silica, two silicate glasses and As₂Se₃ were a mean of 3.7% from those in X-ray absorption, and mostly too long, which missed our mark of 3%. The measured ions have compensating charges nearby, which these lack, and six are in a glass of another composition.", "known_errors": "Cells scatter by a median 0.14 eV, and in 10 trials another seed's first search moved the stablest energy by a mean of 0.15 eV (each about 6% of a typical one), and at worst by 0.65 eV. In cells four times as large, 9 energies at charge +1 moved by a mean of 0.02 eV (about 1%), 16 at +2 by 0.10 eV (2%), and 10 at higher charges by 0.25 eV (5%), and at worst by 0.53 eV. About a tenth of charged sites have a potential that is centred away from the guest, and can be further off. VASP's r²SCAN, at the same structures, differed from 21 energies of solution by a mean of 0.04 eV (1.5%). A search twice as hard found a site over 0.1 eV lower for 16 of 81 charges, and ended that much higher for 3. Real films have rarer and deeper sites, and other defects, than a few small cells do, and their density may differ.", "film_alone": {"atoms_in_a_cell": {"N": 44, "O": 22, "Si": 44}, "density_g_per_cm3": 2.84, "r²SCAN_permittivity_at_Γ_as_a_median_of_three_cells": {"static": 6.3, "optical": 3.3}, "gap_at_Γ_eV": {"r²SCAN": 3.74, "r²SCAN+rVV10": 3.68, "PBEsol": 3.19, "HSE06": 4.68, "DD-PBE0": 5.89}, "flaws_summed_over_these_cells": {"O with 3 bonds": 1, "Si with 5 bonds": 1, "N with 4 bonds": 1, "N with 2 bonds": 1}}, "definitions": "An energy of solution is that of moving one atom from its own crystal (fcc Pd, relaxed in each semilocal method on a dense mesh), or from the vacuum, to the lowest site found in a cell. Any electrons go to or from the middle of that method's gap. A real contact sets another Fermi level, and each eV higher adds the charge × 1 eV, so a negative energy needn't mean that the metal dissolves. A charge is the whole cell's, and needn't be the guest's oxidation state. Its images are corrected by Kumagai and Oba's scheme. Charges from −1 to +2 were tried. A learned potential relaxed over 100 starts in a cell, in its voids and its bonds, and at each charge r²SCAN relaxed the lowest few and some others. In cell 2 r²SCAN also started from low sites found there for V. The guest replaces no atom, so a slow reaction with the film could end lower. A charge has values only if r²SCAN leaves no loose electron, hole or spin in the film in at least half of the cells, though the film's own bonds may take up or give a pair of electrons. A level under 0 or over the gap lies in a band. Two of the film's atoms count as bonded up to 0.33 Å over their covalent radii's sum, unless both are Si, Ge, B or P and they share two or more N, O or C neighbours. A bond is listed as broken or made only if their distance also changes by over 0.5 Å, and a metal's contacts with metals, Si or Ge aren't listed.", "stablest_charge_at_mid-gap": {"r²SCAN": "0", "r²SCAN+rVV10": "0", "PBEsol": "0", "HSE06": "0", "DD-PBE0": "0"}, "its_mean_energy_of_solution_eV": {"from_its_crystal": {"r²SCAN": 1.16, "r²SCAN+rVV10": 1.09, "PBEsol": 1.11}, "from_the_free_atom": {"r²SCAN": -2.93, "r²SCAN+rVV10": -3.36, "PBEsol": -3.34, "HSE06": -2.01, "DD-PBE0": -1.94}}, "references'_moments_μB": {"an_atom_of_its_crystal": {"r²SCAN": 0.4, "r²SCAN+rVV10": 0.4, "PBEsol": 0.2}}, "mean_charge_levels_over_the_valence_edge_eV": {"r²SCAN": {"+2/+1": -0.15, "+1/0": 0.47, "0/−1": 2.77}, "r²SCAN+rVV10": {"+2/+1": -0.13, "+1/0": 0.47, "0/−1": 2.77}, "PBEsol": {"+2/+1": -0.01, "+1/0": 0.07, "0/−1": 2.7}, "HSE06": {"+2/+1": 0.36, "+1/0": 1.28, "0/−1": 3.49}, "DD-PBE0": {"+2/+1": 0.93, "+1/0": 2.0, "0/−1": 4.13}}, "methods_agree_on": {"the_stablest_charge": true, "the_sign_from_its_crystal": true, "the_sign_from_the_free_atom": true}, "by_charge": {"−1": {"mean_from_its_crystal_eV": {"r²SCAN": 2.06, "r²SCAN+rVV10": 2.01, "PBEsol": 2.22}, "mean_from_the_free_atom_eV": {"r²SCAN": -2.03, "r²SCAN+rVV10": -2.43, "PBEsol": -2.23, "HSE06": -0.86, "DD-PBE0": -0.75}, "r²SCAN_lowest_sites": {"cell 1": {"from_its_crystal_eV": 2.09, "charge_correction_in_that_eV": 0.28, "film's_bonds_changed": {"broken": {"Si–N": 1}}, "neighbours_Å": "Si 2.22, N 2.23, N 2.33, Si 2.44", "guest's_Bader_charge_e": -0.39, "cell's_moment_μB": 1.0, "guest's_Hirshfeld_moment_μB": 0.35, "highest_filled_level": {"over_the_film's_valence_edge_eV": 2.48, "share_on_the_guest": 0.34}, "lowest_empty_level": {"over_the_film's_valence_edge_eV": 3.35, "share_on_the_guest": 0.36}, "atoms_within_3.6_Å_of_the_guest_xyz": "Si -1.12 1.56 -1.12; N -2.00 0.16 0.97; N 1.97 1.25 -0.02; Si 1.66 0.10 -1.78; N 1.42 -1.65 1.84; O -0.10 0.53 2.92; O -1.58 0.71 -2.44; N 0.11 2.74 -1.22; Si -1.56 -0.17 2.56; O 2.26 -1.45 -1.64; Si 1.50 2.91 -0.20; Si 1.24 -0.39 3.07; Si 3.07 0.79 1.19; N -1.23 -1.84 2.65; Si -3.08 1.40 0.80; N -2.47 2.49 -0.45; N 0.86 -0.15 -3.43; Si -0.84 -0.38 -3.44; Si 0.14 -2.79 2.23"}, "cell 2": {"from_its_crystal_eV": 2.64, "charge_correction_in_that_eV": 0.3, "film's_bonds_changed": {"broken": {"Si–N": 1}}, "neighbours_Å": "Si 2.20, N 2.21, O 2.38", "guest's_Bader_charge_e": -0.41, "cell's_moment_μB": 1.0, "guest's_Hirshfeld_moment_μB": 0.37, "highest_filled_level": {"over_the_film's_valence_edge_eV": 3.29, "share_on_the_guest": 0.36}, "atoms_within_3.6_Å_of_the_guest_xyz": "Si 1.83 0.19 -1.20; N 1.19 -1.72 0.72; O -1.57 0.87 1.56; N -1.38 0.80 -2.24; O -0.99 -2.05 -1.74; Si 0.01 -2.39 1.62; Si -0.90 2.39 1.54; O 0.38 2.89 0.70; N 2.47 1.67 -0.37; O -1.34 -1.60 2.21; Si -1.76 -0.88 -2.57; Si 1.29 2.93 -0.66; N 1.43 0.42 -2.93; Si 0.04 1.50 -3.01; Si -1.96 -0.22 2.73; N 3.07 -1.05 -1.02; Si 2.61 -2.31 0.09"}, "cell 3": {"from_its_crystal_eV": 1.45, "charge_correction_in_that_eV": 0.27, "film's_bonds_changed": {"broken": {"Si–N": 1}}, "neighbours_Å": "N 2.30, Si 2.33, N 2.37, Si 2.48", "guest's_Bader_charge_e": -0.31, "cell's_moment_μB": 1.0, "guest's_Hirshfeld_moment_μB": 0.43, "highest_filled_level": {"over_the_film's_valence_edge_eV": 1.46, "share_on_the_guest": 0.41}, "lowest_empty_level": {"over_the_film's_valence_edge_eV": 2.37, "share_on_the_guest": 0.43}, "atoms_within_3.6_Å_of_the_guest_xyz": "N -1.79 1.44 0.03; Si 1.78 -0.91 1.18; N 1.75 0.02 -1.60; Si -0.34 2.39 -0.55; N -0.32 1.67 2.45; Si 1.18 -1.37 -2.45; Si -1.89 1.61 1.80; N -0.19 2.11 -2.30; O 0.79 -2.63 -1.52; N 1.31 2.90 -0.10; N 1.20 -0.83 2.84; Si 1.02 1.02 -2.87; O 2.16 -2.44 0.66; N 3.34 -0.23 0.81; Si 3.39 0.11 -0.89; N 0.21 -0.40 -3.56"}}}, "0": {"mean_from_its_crystal_eV": {"r²SCAN": 1.16, "r²SCAN+rVV10": 1.09, "PBEsol": 1.11}, "mean_from_the_free_atom_eV": {"r²SCAN": -2.93, "r²SCAN+rVV10": -3.36, "PBEsol": -3.34, "HSE06": -2.01, "DD-PBE0": -1.94}, "r²SCAN_lowest_sites": {"cell 1": {"from_its_crystal_eV": 0.93, "film's_bonds_changed": "none", "neighbours_Å": "N 2.14, N 2.17, Si 2.25, Si 2.48", "guest's_Bader_charge_e": -0.18, "cell's_moment_μB": 0, "highest_filled_level": {"over_the_film's_valence_edge_eV": 0.35, "share_on_the_guest": 0.48}, "atoms_within_3.6_Å_of_the_guest_xyz": "N -1.51 -1.20 -0.93; N 1.72 1.30 -0.27; Si 0.86 0.76 -1.93; Si -2.41 0.35 -0.43; O -0.37 0.05 2.62; N -2.10 1.61 0.88; N 2.16 -0.38 1.84; Si -0.60 -1.56 -2.46; Si 1.14 0.60 2.80; N -0.26 -0.02 -3.07; Si 3.01 0.54 0.60; Si 1.13 2.94 -0.57; N 0.41 2.43 -2.06; Si -1.83 -2.75 -0.20; N 0.89 -2.36 -2.16; O -0.53 -3.20 0.68; O 2.26 0.08 -2.56"}, "cell 2": {"from_its_crystal_eV": 1.08, "film's_bonds_changed": {"broken": {"Si–N": 1}}, "neighbours_Å": "N 2.12, Si 2.20, N 2.34, O 2.56", "guest's_Bader_charge_e": -0.17, "cell's_moment_μB": 0, "highest_filled_level": {"over_the_film's_valence_edge_eV": 0.64, "share_on_the_guest": 0.69}, "lowest_empty_level": {"over_the_film's_valence_edge_eV": 3.48, "share_on_the_guest": 0.29}, "atoms_within_3.6_Å_of_the_guest_xyz": "N 1.21 -1.47 0.95; Si 1.96 0.28 -0.96; N -1.21 0.88 -1.80; O -1.49 1.02 1.82; O -0.91 -2.02 -1.52; Si 0.07 -2.23 1.88; Si -1.67 -0.80 -2.28; N 2.43 1.74 -0.08; N 1.50 0.56 -2.64; O 0.37 2.93 0.92; O -1.27 -1.44 2.45; Si 0.11 1.63 -2.74; Si -0.88 2.55 1.85; Si 1.33 3.08 -0.38; N 3.17 -0.93 -0.74; Si 2.66 -2.15 0.38; Si -2.97 1.15 -1.51; Si -1.90 -0.07 2.99; Si -1.57 -3.16 -0.58"}, "cell 3": {"from_its_crystal_eV": 1.48, "film's_bonds_changed": {"broken": {"Si–O": 1}, "made": {"Si–O": 1}}, "neighbours_Å": "N 2.10, Si 2.32, N 2.37, N 2.54, Si 2.58", "guest's_Bader_charge_e": -0.11, "cell's_moment_μB": 0, "highest_filled_level": {"over_the_film's_valence_edge_eV": -0.28, "share_on_the_guest": 0.33}, "lowest_empty_level": {"over_the_film's_valence_edge_eV": 1.79, "share_on_the_guest": 0.42}, "atoms_within_3.6_Å_of_the_guest_xyz": "N -2.08 -0.30 0.09; Si 0.00 -1.81 -1.46; N 0.09 1.19 2.04; N 1.04 2.28 -0.40; Si -0.64 2.23 -1.13; N 0.60 -2.71 -0.14; Si -2.30 -0.32 -1.56; N -1.53 1.11 -2.14; Si 0.93 2.52 1.36; Si 0.55 -2.57 1.59; O -1.59 2.65 0.13; O -0.89 -2.06 2.14; Si 0.70 0.00 3.14; N -1.62 -1.82 -2.13; N 1.52 -1.46 2.57; Si -3.20 0.10 1.26; O 0.91 -2.08 -2.78"}}}, "+1": {"mean_from_its_crystal_eV": {"r²SCAN": 2.56, "r²SCAN+rVV10": 2.46, "PBEsol": 2.63}, "mean_from_the_free_atom_eV": {"r²SCAN": -1.53, "r²SCAN+rVV10": -1.99, "PBEsol": -1.81, "HSE06": -0.95, "DD-PBE0": -1.0}, "r²SCAN_lowest_sites": {"cell 1": {"from_its_crystal_eV": 2.66, "charge_correction_in_that_eV": 0.24, "film's_bonds_changed": "none", "neighbours_Å": "N 2.20, N 2.27, N 2.29, Si 2.64", "guest's_Bader_charge_e": 0.42, "cell's_moment_μB": 1.0, "guest's_Hirshfeld_moment_μB": 0.65, "highest_filled_level": {"over_the_film's_valence_edge_eV": -0.37, "share_on_the_guest": 0.41}, "lowest_empty_level": {"over_the_film's_valence_edge_eV": 0.94, "share_on_the_guest": 0.62}, "atoms_within_3.6_Å_of_the_guest_xyz": "N -1.84 -0.53 -1.09; N 1.65 0.17 1.55; N 1.29 1.80 -0.56; Si 0.59 1.36 -2.18; O -0.80 0.66 2.50; O -0.91 -2.50 0.49; Si 2.61 1.10 0.35; Si 0.71 1.18 2.60; N 0.50 -1.77 -2.33; Si -0.98 -0.97 -2.64; Si -2.24 -2.11 -0.38; Si -2.90 0.90 -0.64; N -2.46 2.09 0.64; N -0.61 0.58 -3.21; Si 2.06 -1.42 2.34; O 1.93 0.63 -2.80; Si -0.93 -2.59 2.15"}, "cell 2": {"from_its_crystal_eV": 2.27, "charge_correction_in_that_eV": 0.25, "film's_bonds_changed": "none", "neighbours_Å": "O 2.25, N 2.32, O 2.32", "guest's_Bader_charge_e": 0.59, "cell's_moment_μB": 1.0, "guest's_Hirshfeld_moment_μB": 0.78, "highest_filled_level": {"over_the_film's_valence_edge_eV": -0.06, "share_on_the_guest": 0.83}, "lowest_empty_level": {"over_the_film's_valence_edge_eV": 1.54, "share_on_the_guest": 0.75}, "atoms_within_3.6_Å_of_the_guest_xyz": "O 1.39 -1.11 1.37; N -2.01 0.81 -0.83; O 1.57 0.40 -1.65; N -1.86 -0.55 1.94; Si -2.83 -0.05 0.53; Si -1.82 2.48 -0.42; N -2.69 -1.68 -0.02; N -0.34 3.27 0.05; O 1.45 -2.12 -2.06; Si 0.56 -2.20 2.44; N -0.58 -3.01 1.35; Si 1.58 -0.69 -2.87; Si -2.13 -2.28 1.43; Si 3.09 -1.05 1.22; Si -2.53 0.52 -2.49"}, "cell 3": {"from_its_crystal_eV": 2.75, "charge_correction_in_that_eV": 0.26, "film's_bonds_changed": "none", "neighbours_Å": "N 2.09, N 2.24, N 2.65, Si 2.74, Si 2.91", "guest's_Bader_charge_e": 0.41, "cell's_moment_μB": 1.0, "guest's_Hirshfeld_moment_μB": 0.64, "highest_filled_level": {"over_the_film's_valence_edge_eV": -0.73, "share_on_the_guest": 0.38}, "lowest_empty_level": {"over_the_film's_valence_edge_eV": 0.47, "share_on_the_guest": 0.61}, "atoms_within_3.6_Å_of_the_guest_xyz": "N -2.08 -0.13 -0.15; N 0.05 1.39 1.76; N 0.54 -2.57 -0.39; Si 0.49 -2.34 1.35; N 1.01 2.51 -0.68; Si -2.23 -0.17 -1.81; O -0.95 -1.92 1.92; Si -0.62 2.48 -1.40; Si 0.68 0.21 2.88; N 1.48 -1.25 2.31; N -1.40 1.27 -2.38; Si 0.91 2.71 1.07; Si -0.07 -2.43 -1.96; O -1.61 2.83 -0.15; N -1.62 -1.73 -2.37; Si -3.24 0.27 0.97; Si -1.40 1.68 2.85"}}}, "+2": {"mean_from_its_crystal_eV": {"r²SCAN": 4.58, "r²SCAN+rVV10": 4.43, "PBEsol": 4.23}, "mean_from_the_free_atom_eV": {"r²SCAN": 0.49, "r²SCAN+rVV10": -0.01, "PBEsol": -0.21, "HSE06": 1.03, "DD-PBE0": 1.01}, "r²SCAN_lowest_sites": {"cell 1": {"from_its_crystal_eV": 4.73, "charge_correction_in_that_eV": 1.01, "film's_bonds_changed": "none", "neighbours_Å": "N 2.06, N 2.07, N 2.19, N 2.27", "guest's_Bader_charge_e": 0.6, "cell's_moment_μB": 0, "lowest_empty_level": {"over_the_film's_valence_edge_eV": 0.44, "share_on_the_guest": 0.46}, "atoms_within_3.6_Å_of_the_guest_xyz": "N -1.98 -0.55 -0.13; N -0.96 1.59 0.92; N 1.92 1.00 -0.31; N 0.36 -2.24 0.11; Si -1.43 -2.28 0.01; Si -2.39 0.55 1.21; Si -2.16 0.09 -1.84; Si 2.57 0.40 1.25; N 2.33 -1.27 1.22; O 1.00 0.28 -2.81; Si 0.34 2.42 1.73; Si 2.33 0.39 -1.87; N -1.76 1.80 -1.70; Si 2.20 -2.08 -0.32; Si 1.06 -2.21 1.85; N 1.60 1.39 2.34; N -1.23 -1.10 -2.70; Si -2.06 2.51 -0.16; Si 1.77 2.71 -0.71; N 0.08 -1.47 2.98; N 2.77 -1.20 -1.62; O 0.98 3.33 0.55; O -2.47 -0.28 2.55; Si 0.27 -1.04 -3.42"}, "cell 2": {"from_its_crystal_eV": 4.28, "charge_correction_in_that_eV": 0.93, "film's_bonds_changed": {"broken": {"Si–O": 1}}, "neighbours_Å": "O 2.06, O 2.14, N 2.17, N 2.43", "guest's_Bader_charge_e": 0.85, "cell's_moment_μB": 0, "lowest_empty_level": {"over_the_film's_valence_edge_eV": -0.02, "share_on_the_guest": 0.54}, "atoms_within_3.6_Å_of_the_guest_xyz": "O 1.18 0.45 -1.63; O 1.48 -0.99 1.20; N -1.78 0.89 -0.86; N -1.58 -0.42 1.79; Si -2.69 0.05 0.47; N -2.55 -1.57 -0.08; Si -1.67 2.60 -0.47; N -0.44 -2.92 1.27; Si 0.69 -2.09 2.36; Si -1.98 -2.21 1.35; Si 1.60 -0.55 -2.83; O 1.63 -2.03 -2.13; N -0.19 3.37 -0.01; Si -2.33 0.61 -2.56; Si 3.22 -0.93 1.12"}, "cell 3": {"from_its_crystal_eV": 4.74, "charge_correction_in_that_eV": 1.06, "film's_bonds_changed": "none", "neighbours_Å": "N 2.00, O 2.10, N 2.14, N 2.40", "guest's_Bader_charge_e": 0.66, "cell's_moment_μB": 0, "highest_filled_level": {"over_the_film's_valence_edge_eV": -2.09, "share_on_the_guest": 0.25}, "lowest_empty_level": {"over_the_film's_valence_edge_eV": -0.17, "share_on_the_guest": 0.47}, "atoms_within_3.6_Å_of_the_guest_xyz": "N 0.89 0.75 -1.63; O -0.46 -0.94 1.82; N 0.31 2.05 0.55; N -0.20 -1.76 -1.63; Si 0.25 2.39 -1.11; Si 2.50 -0.02 -1.20; Si 0.26 -0.46 -2.78; Si 0.02 0.15 3.01; O 1.51 0.52 2.58; Si -1.89 -2.04 -1.24; N 1.43 -2.68 0.45; N 3.07 -0.18 0.37; N -2.74 -0.53 -1.48; Si -0.81 2.65 1.70; Si 1.22 -2.75 -1.25; O -0.95 1.42 2.79; Si -1.38 -2.32 1.89; O 2.36 -1.63 -1.63; O -1.31 2.58 -1.61; N -2.03 -2.79 0.32"}}}}, "doubts": ["Some of these results are doubtful; see the notes after them."], "notes_on_the_results": {"doubts": ["At charge 0 in cell 3, the guest binds to or undoes a flaw of the cell's own (N with 2 bonds), which may hold some of the charge, and may be rarer in a real film.", "At charge +1 in cell 3, the guest binds to or undoes a flaw of the cell's own (N with 2 bonds), which may hold some of the charge, and may be rarer in a real film.", "At charge +2 in cell 2, the guest binds to or undoes a flaw of the cell's own (Si with 5 bonds), which may hold some of the charge, and may be rarer in a real film.", "At charge +2 in cell 3, the guest binds to or undoes a flaw of the cell's own (N with 2 bonds), which may hold some of the charge, and may be rarer in a real film."]}, "run_times": ["the guest's starting places, by geometry alone, 3 runs: 9 s each on 4 vCPUs (AMD EPYC 9755).", "relaxations with a learned potential, and not DFT, 24 runs (111 atoms): 3 to 21 s each on one shared H100.", "relaxations at each charge, in r²SCAN at the searches' cutoff, in our DFT code, 3 runs (111 atoms): 115 to 156 s each on one H100.", "single points in r²SCAN, then r²SCAN+rVV10, then PBEsol, with the search for lower states, in our DFT code, 15 runs (110 to 111 atoms): 54 to 289 s each on 8 vCPUs (AMD EPYC, AMD EPYC 9755).", "single points in HSE06, then DD-PBE0, with the search for lower states, in our DFT code, 3 runs (110 atoms): 12 to 15 s each on one H200.", "relaxations of the film with the guest taken out, in r²SCAN at the searches' cutoff, in our DFT code, 3 runs (110 atoms): 190 to 281 s each on 4 vCPUs (AMD EPYC 9755).", "single points in HSE06, then DD-PBE0, with the search for lower states, in our DFT code, 12 runs (111 atoms): 24 to 45 s each on one H100.", "relaxations at each charge, in r²SCAN at the searches' cutoff, in our DFT code, 4 runs (111 atoms): 67 to 167 s each on 4 vCPUs (AMD EPYC 9755).", "the free atom in r²SCAN, in our DFT code (1 atoms): 465 s on 8 vCPUs (AMD EPYC).", "the free atom in r²SCAN+rVV10, in our DFT code (1 atoms): 400 s on 8 vCPUs (AMD EPYC).", "the free atom in PBEsol, in our DFT code (1 atoms): 123 s on 8 vCPUs (AMD EPYC).", "the free atom in HSE06, in our DFT code (1 atoms): 120 s on 8 vCPUs (AMD EPYC).", "the free atom in DD-PBE0, in our DFT code (1 atoms): 96 s on 8 vCPUs (AMD EPYC 9755).", "the guest's own crystal, relaxed in r²SCAN, in our DFT code (1 atoms): 10 s on 8 vCPUs (AMD EPYC).", "the guest's own crystal, relaxed in r²SCAN+rVV10, in our DFT code (1 atoms): 13 s on 8 vCPUs (AMD EPYC).", "the guest's own crystal, relaxed in PBEsol, in our DFT code (1 atoms): 11 s on 8 vCPUs (AMD EPYC)."]}